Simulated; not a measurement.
{"formula": "Pa2Se5", "space_group": "C2/c", "property": "Bader charges", "method": {"name": "r²SCAN+rVV10, with Bader's analysis of the density", "program": "our DFT code", "known_error": "In our tests on over 100 crystals, our DFT code's and VASP's mean charges of an element differed by 0.01 e in the median, and by about 0.3 e at most, in perchlorates, where our DFT code's match a calculation with all the electrons."}, "notes": ["Sites are numbered by element in the order of the structure's list, and are given only where an element's atoms differ by 0.05 e or more.", "A Bader charge is not an oxidation state: in a salt it's usually smaller, and in an alloy it also counts how the atoms share the space.", "Our own script averages the atoms' charges, and gives any maximum of the density on a bond between two like atoms of a non-metal or metalloid to those atoms.", "The values leave out spin–orbit coupling.", "The remaining notes are on the crystal's structure and ground state.", "Few compounds of Pa have been made, so a missing competing phase is likelier than usual.", "With spin–orbit coupling a gap in r²SCAN+rVV10 is usually too narrow, so it needn't be nearer the real one than the gap without."], "caution": "The crystal's structure or ground state is in some doubt; see the notes after the results.", "structure": {"cell": {"a": 15.024, "b": 6.459, "c": 7.226, "beta": 96.58}, "sites": [["Pa", "8f", 0.1126, 0.2188, 0.0908], ["Se", "4e", 0, 0.9142, 0.25], ["Se", "8f", 0.0882, 0.3838, 0.4301], ["Se", "8f", 0.2198, 0.0857, 0.8164]], "relaxed_in": "r²SCAN+rVV10", "starting_structure": "a calculated one from the Alexandria database"}, "values": {"mean_charges_e": {"Pa": 2.15, "Se": -0.86}, "charges_of_unlike_sites_e": {"Se1": -0.94, "Se2": -0.84, "Se3": -0.84}, "mean_basin_volumes_Å3": {"Pa": 19.4, "Se": 27.1}}, "ground_state": {"method": "r²SCAN+rVV10", "program": "our DFT code", "energy_above_hull_meV_per_atom": 0, "magnetic_order": "none"}, "notes_on_the_results": {"notes": ["The remaining notes are on the crystal's structure and ground state.", "In r²SCAN+rVV10, a gap as narrow as this crystal's is often half the real one, or less.", "Spin–orbit coupling takes the ground state's density of states at the Fermi level from 0.00 to 0.27 per eV per atom."]}, "run_times": {"this_property": ["Our DFT code, r²SCAN+rVV10 single point with Bader charges (14 atoms, 120 k-points): 43 s on 16 vCPUs (Intel Xeon)."]}}